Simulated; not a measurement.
{"material": "amorphous Mg₀.₆Ta₀.₄O₁.₆ on 4H-SiC", "family": "amorphous insulators on GaN and silicon carbide", "design": {"channel": "4H-SiC", "host": "Mg", "guest": "Ta", "share": 0.4, "nitrogen": 0}, "what": "one periodic stack of partly crystallised Mg₀.₆Ta₀.₄O₁.₆ and 4H-SiC(0001), with two interfaces", "formula": "Mg24Ta16C120H24O76Si120", "method": "Quenched from the melt with the learned potential PET-MAD, and partly relaxed in r²SCAN with the channel's inner planes held. The barriers use this stack's line-up, HSE06 edges for the channel, and dielectric-dependent PBE0 edges for the vibrating glass. The channel is two mirrored halves, whose backs are capped with hydrogen and face each other across a gap.", "check_against_measurements": {"summary": "Barriers for holes were compared with 18 photoemission values from three groups, mostly of simple oxides on GaN. A change of insulator within one group's values was 0.63 eV off, against 1.03 eV for predicting no change, but among the metal oxides alone it was hardly better than predicting no change. Barriers for electrons failed the same check (1.6 eV off, no better than no change), and oxynitrides, the interface's own dipole and the other properties are unchecked.", "properties": {"barrier for holes": {"bar": "missed, with an error in a change of 0.63 eV, where 0.5 was allowed and predicting no change gives 1.03", "least_change_taken_as_resolved": "0.65 eV"}}, "failed": {"barrier for electrons": "an error in a change of 1.63 eV, against a bar of 0.50 and 1.60 for predicting no change"}}, "known_limit": "Against 12 measured cases on GaN and SiC, ten of this method's conduction edges were within about 0.8 eV, as often high as low. MgO's was about 3 eV too low, and that of an oxide of Al and Ti 1.5 eV too high. So a change in the barrier for electrons between insulators was no better than predicting none.", "caveats": ["By our own rule, a cell is partly crystallised if its cations' strongest Bragg peak is over half a perfect crystal's. Glassy ones have 0.15 to 0.4 of it, and some lie between.", "The hybrid's gaps of these glasses can miss those of real films by about 2 eV either way. Silica's is 9.9 eV against a measured 8.9 (Afanas'ev and Stesmans, 2000), and MgO's barriers on GaN are 2.3 eV for holes and 0.1 for electrons, against a measured 1.2 and 2.8 (Supardan and colleagues, 2019)."], "why_null": "On GaN, this method put the conduction edge about 3 eV too low for MgO, and 1.5 eV too high for an oxide of Al and Ti, so it gives no barrier for electrons for insulators like those.", "quench_ps": 13.8, "partly_crystallised": true, "strongest_bragg_peak_of_the_cations": 0.537, "barriers_ev": {"electrons": null, "holes": 2.466}, "r2scan_gap_at_one_k_point_ev": 2.703, "largest_force_left_ev_angstrom": 0.047, "structure_from_learned_potential": {"lattice_angstrom": [[9.228, 5.328, 0.0], [-9.228, 5.328, 0.0], [0.0, 0.0, 45.234]], "sites_fractional": [["Si", 0.0006, 0.5021, 0.6043], ["Si", 0.1689, 0.8375, 0.6056], ["Si", 0.9992, 0.0014, 0.6066], ["Si", 0.1696, 0.3364, 0.6045], ["Si", 0.3366, 0.6719, 0.6046], ["Si", 0.3364, 0.1725, 0.6064], ["Si", 0.501, 0.5028, 0.6071], ["Si", 0.6672, 0.8357, 0.6069], ["Si", 0.4989, 0.0027, 0.6056], ["Si", 0.6706, 0.3366, 0.6066], ["Si", 0.837, 0.6728, 0.6077], ["Si", 0.8353, 0.1708, 0.6054], ["C", 0.1679, 0.6694, 0.5915], ["C", 0.3339, 0.0046, 0.5919], ["C", 0.168, 0.1682, 0.5923], ["C", 0.3363, 0.5039, 0.5917], ["C", 0.5023, 0.8378, 0.5918], ["C", 0.504, 0.3376, 0.5928], ["C", 0.6683, 0.6685, 0.5931], ["C", 0.8333, 0.0028, 0.5923], ["C", 0.6675, 0.1692, 0.5924], ["C", 0.8342, 0.5039, 0.5926], ["C", 0.0017, 0.8364, 0.5923], ["C", 0.0018, 0.336, 0.5912], ["Si", 0.1667, 0.6671, 0.5499], ["Si", 0.3331, 0.0009, 0.5502], ["Si", 0.1668, 0.1663, 0.5503], ["Si", 0.3342, 0.5008, 0.55], ["Si", 0.5007, 0.8342, 0.5501], ["Si", 0.501, 0.3343, 0.5506], ["Si", 0.667, 0.6667, 0.5509], ["Si", 0.8331, 0.0003, 0.5505], ["Si", 0.6666, 0.1669, 0.5503], ["Si", 0.8329, 0.5009, 0.5504], ["Si", 0.0, 0.8338, 0.5505], ["Si", 0.0002, 0.3336, 0.5497], ["C", 0.1667, 0.5, 0.5364], ["C", 0.3333, 0.8333, 0.5364], ["C", 0.1667, 1.0, 0.5364], ["C", 0.3333, 0.3333, 0.5364], ["C", 0.5, 0.6667, 0.5364], ["C", 0.5, 0.1667, 0.5364], ["C", 0.6667, 0.5, 0.5364], ["C", 0.8333, 0.8333, 0.5364], ["C", 0.6667, 1.0, 0.5364], ["C", 0.8333, 0.3333, 0.5364], ["C", 0.0, 0.6667, 0.5364], ["C", 0.0, 0.1667, 0.5364], ["Si", 0.1667, 0.5, 0.4945], ["Si", 0.3333, 0.8333, 0.4945], ["Si", 0.1667, 1.0, 0.4945], ["Si", 0.3333, 0.3333, 0.4945], ["Si", 0.5, 0.6667, 0.4945], ["Si", 0.5, 0.1667, 0.4945], ["Si", 0.6667, 0.5, 0.4945], ["Si", 0.8333, 0.8333, 0.4945], ["Si", 0.6667, 1.0, 0.4945], ["Si", 0.8333, 0.3333, 0.4945], ["Si", 0.0, 0.6667, 0.4945], ["Si", 0.0, 0.1667, 0.4945], ["C", 0.1667, 0.6667, 0.4806], ["C", 0.3333, 0.0, 0.4806], ["C", 0.1667, 0.1667, 0.4806], ["C", 0.3333, 0.5, 0.4806], ["C", 0.5, 0.8333, 0.4806], ["C", 0.5, 0.3333, 0.4806], ["C", 0.6667, 0.6667, 0.4806], ["C", 0.8333, 0.0, 0.4806], ["C", 0.6667, 0.1667, 0.4806], ["C", 0.8333, 0.5, 0.4806], ["C", 0.0, 0.8333, 0.4806], ["C", 0.0, 0.3333, 0.4806], ["Si", 0.1667, 0.6667, 0.4388], ["Si", 0.3333, 0.0, 0.4388], ["Si", 0.1667, 0.1667, 0.4388], ["Si", 0.3333, 0.5, 0.4388], ["Si", 0.5, 0.8333, 0.4388], ["Si", 0.5, 0.3333, 0.4388], ["Si", 0.6667, 0.6667, 0.4388], ["Si", 0.8333, 0.0, 0.4388], ["Si", 0.6667, 0.1667, 0.4388], ["Si", 0.8333, 0.5, 0.4388], ["Si", 0.0, 0.8333, 0.4388], ["Si", 0.0, 0.3333, 0.4388], ["C", 1.0, 0.5, 0.425], ["C", 0.1667, 0.8333, 0.425], ["C", 0.0, 0.0, 0.425], ["C", 0.1667, 0.3333, 0.425], ["C", 0.3333, 0.6667, 0.425], ["C", 0.3333, 0.1667, 0.425], ["C", 0.5, 0.5, 0.425], ["C", 0.6667, 0.8333, 0.425], ["C", 0.5, 1.0, 0.425], ["C", 0.6667, 0.3333, 0.425], ["C", 0.8333, 0.6667, 0.425], ["C", 0.8333, 0.1667, 0.425], ["Si", 1.0, 0.5, 0.3832], ["Si", 0.1667, 0.8333, 0.3832], ["Si", 0.0, 0.0, 0.3832], ["Si", 0.1667, 0.3333, 0.3832], ["Si", 0.3333, 0.6667, 0.3832], ["Si", 0.3333, 0.1667, 0.3832], ["Si", 0.5, 0.5, 0.3832], ["Si", 0.6667, 0.8333, 0.3832], ["Si", 0.5, 1.0, 0.3832], ["Si", 0.6667, 0.3333, 0.3832], ["Si", 0.8333, 0.6667, 0.3832], ["Si", 0.8333, 0.1667, 0.3832], ["C", 0.1667, 0.6667, 0.3692], ["C", 0.3333, 0.0, 0.3692], ["C", 0.1667, 0.1667, 0.3692], ["C", 0.3333, 0.5, 0.3692], ["C", 0.5, 0.8333, 0.3692], ["C", 0.5, 0.3333, 0.3692], ["C", 0.6667, 0.6667, 0.3692], ["C", 0.8333, 0.0, 0.3692], ["C", 0.6667, 0.1667, 0.3692], ["C", 0.8333, 0.5, 0.3692], ["C", 0.0, 0.8333, 0.3692], ["C", 0.0, 0.3333, 0.3692], ["H", 0.1667, 0.6667, 0.3456], ["H", 0.3333, 0.0, 0.3456], ["H", 0.1667, 0.1667, 0.3456], ["H", 0.3333, 0.5, 0.3456], ["H", 0.5, 0.8333, 0.3456], ["H", 0.5, 0.3333, 0.3456], ["H", 0.6667, 0.6667, 0.3456], ["H", 0.8333, 0.0, 0.3456], ["H", 0.6667, 0.1667, 0.3456], ["H", 0.8333, 0.5, 0.3456], ["H", 0.0, 0.8333, 0.3456], ["H", 0.0, 0.3333, 0.3456], ["Si", 0.9962, 0.498, 0.0008], ["Si", 0.166, 0.8347, 0.0003], ["Si", 0.0034, 0.003, 0.9999], ["Si", 0.1632, 0.3323, 0.0001], ["Si", 0.3298, 0.6645, 0.0007], ["Si", 0.3339, 0.1683, 0.9997], ["Si", 0.4993, 0.4998, 1.0], ["Si", 0.6645, 0.8338, 0.0008], ["Si", 0.4978, 0.0001, 0.9993], ["Si", 0.6633, 0.3342, 0.9976], ["Si", 0.8302, 0.6687, 0.9997], ["Si", 0.8314, 0.1671, 0.0013], ["C", 0.164, 0.6663, 0.0138], ["C", 0.3326, 0.0013, 0.0137], ["C", 0.1682, 0.1691, 0.0139], ["C", 0.3311, 0.4986, 0.0136], ["C", 0.4974, 0.833, 0.0137], ["C", 0.4984, 0.334, 0.0137], ["C", 0.6638, 0.6671, 0.0141], ["C", 0.8328, 0.9998, 0.0138], ["C", 0.6643, 0.1669, 0.0132], ["C", 0.8311, 0.5011, 0.013], ["C", 0.9992, 0.8339, 0.0135], ["C", 0.9984, 0.3331, 0.0145], ["Si", 0.1661, 0.6667, 0.0558], ["Si", 0.3334, 0.0006, 0.0556], ["Si", 0.1673, 0.1674, 0.0557], ["Si", 0.333, 0.4994, 0.0556], ["Si", 0.4996, 0.8335, 0.0557], ["Si", 0.4997, 0.3333, 0.0554], ["Si", 0.6661, 0.6665, 0.0558], ["Si", 0.8332, 0.9998, 0.0557], ["Si", 0.6659, 0.1669, 0.0552], ["Si", 0.8326, 0.5, 0.0552], ["Si", 0.9998, 0.8333, 0.0555], ["Si", 0.9999, 0.3333, 0.0561], ["C", 0.1667, 0.5, 0.0695], ["C", 0.3333, 0.8333, 0.0695], ["C", 0.1667, 1.0, 0.0695], ["C", 0.3333, 0.3333, 0.0695], ["C", 0.5, 0.6667, 0.0695], ["C", 0.5, 0.1667, 0.0695], ["C", 0.6667, 0.5, 0.0695], ["C", 0.8333, 0.8333, 0.0695], ["C", 0.6667, 1.0, 0.0695], ["C", 0.8333, 0.3333, 0.0695], ["C", 0.0, 0.6667, 0.0695], ["C", 0.0, 0.1667, 0.0695], ["Si", 0.1667, 0.5, 0.1113], ["Si", 0.3333, 0.8333, 0.1113], ["Si", 0.1667, 1.0, 0.1113], ["Si", 0.3333, 0.3333, 0.1113], ["Si", 0.5, 0.6667, 0.1113], ["Si", 0.5, 0.1667, 0.1113], ["Si", 0.6667, 0.5, 0.1113], ["Si", 0.8333, 0.8333, 0.1113], ["Si", 0.6667, 1.0, 0.1113], ["Si", 0.8333, 0.3333, 0.1113], ["Si", 0.0, 0.6667, 0.1113], ["Si", 0.0, 0.1667, 0.1113], ["C", 0.1667, 0.6667, 0.1253], ["C", 0.3333, 0.0, 0.1253], ["C", 0.1667, 0.1667, 0.1253], ["C", 0.3333, 0.5, 0.1253], ["C", 0.5, 0.8333, 0.1253], ["C", 0.5, 0.3333, 0.1253], ["C", 0.6667, 0.6667, 0.1253], ["C", 0.8333, 0.0, 0.1253], ["C", 0.6667, 0.1667, 0.1253], ["C", 0.8333, 0.5, 0.1253], ["C", 0.0, 0.8333, 0.1253], ["C", 0.0, 0.3333, 0.1253], ["Si", 0.1667, 0.6667, 0.167], ["Si", 0.3333, 0.0, 0.167], ["Si", 0.1667, 0.1667, 0.167], ["Si", 0.3333, 0.5, 0.167], ["Si", 0.5, 0.8333, 0.167], ["Si", 0.5, 0.3333, 0.167], ["Si", 0.6667, 0.6667, 0.167], ["Si", 0.8333, 0.0, 0.167], ["Si", 0.6667, 0.1667, 0.167], ["Si", 0.8333, 0.5, 0.167], ["Si", 0.0, 0.8333, 0.167], ["Si", 0.0, 0.3333, 0.167], ["C", 1.0, 0.5, 0.1808], ["C", 0.1667, 0.8333, 0.1808], ["C", 0.0, 0.0, 0.1808], ["C", 0.1667, 0.3333, 0.1808], ["C", 0.3333, 0.6667, 0.1808], ["C", 0.3333, 0.1667, 0.1808], ["C", 0.5, 0.5, 0.1808], ["C", 0.6667, 0.8333, 0.1808], ["C", 0.5, 1.0, 0.1808], ["C", 0.6667, 0.3333, 0.1808], ["C", 0.8333, 0.6667, 0.1808], ["C", 0.8333, 0.1667, 0.1808], ["Si", 1.0, 0.5, 0.2226], ["Si", 0.1667, 0.8333, 0.2226], ["Si", 0.0, 0.0, 0.2226], ["Si", 0.1667, 0.3333, 0.2226], ["Si", 0.3333, 0.6667, 0.2226], ["Si", 0.3333, 0.1667, 0.2226], ["Si", 0.5, 0.5, 0.2226], ["Si", 0.6667, 0.8333, 0.2226], ["Si", 0.5, 1.0, 0.2226], ["Si", 0.6667, 0.3333, 0.2226], ["Si", 0.8333, 0.6667, 0.2226], ["Si", 0.8333, 0.1667, 0.2226], ["C", 0.1667, 0.6667, 0.2366], ["C", 0.3333, 0.0, 0.2366], ["C", 0.1667, 0.1667, 0.2366], ["C", 0.3333, 0.5, 0.2366], ["C", 0.5, 0.8333, 0.2366], ["C", 0.5, 0.3333, 0.2366], ["C", 0.6667, 0.6667, 0.2366], ["C", 0.8333, 0.0, 0.2366], ["C", 0.6667, 0.1667, 0.2366], ["C", 0.8333, 0.5, 0.2366], ["C", 0.0, 0.8333, 0.2366], ["C", 0.0, 0.3333, 0.2366], ["H", 0.1667, 0.6667, 0.2602], ["H", 0.3333, 0.0, 0.2602], ["H", 0.1667, 0.1667, 0.2602], ["H", 0.3333, 0.5, 0.2602], ["H", 0.5, 0.8333, 0.2602], ["H", 0.5, 0.3333, 0.2602], ["H", 0.6667, 0.6667, 0.2602], ["H", 0.8333, 0.0, 0.2602], ["H", 0.6667, 0.1667, 0.2602], ["H", 0.8333, 0.5, 0.2602], ["H", 0.0, 0.8333, 0.2602], ["H", 0.0, 0.3333, 0.2602], ["O", 0.3267, 0.351, 0.9094], ["O", 0.6903, 0.176, 0.6918], ["O", 0.3891, 0.9909, 0.8331], ["Ta", 0.305, 0.0846, 0.8143], ["Mg", 0.1761, 0.5085, 0.6618], ["Ta", 0.3161, 0.9879, 0.934], ["O", 0.9783, 0.6474, 0.7805], ["O", 0.6385, 0.0586, 0.798], ["Mg", 0.1844, 0.6981, 0.7742], ["O", 0.3395, 0.6791, 0.6411], ["O", 0.655, 0.3302, 0.8637], ["O", 0.2637, 0.18, 0.842], ["Mg", 0.5542, 0.9618, 0.836], ["Mg", 0.953, 0.8304, 0.7792], ["O", 0.3692, 0.0052, 0.6942], ["O", 0.3228, 0.6564, 0.9643], ["O", 0.0091, 0.3499, 0.6877], ["Ta", 0.3368, 0.6013, 0.8189], ["O", 0.4516, 0.2883, 0.698], ["O", 0.3322, 0.1631, 0.9626], ["O", 0.8258, 0.9206, 0.8448], ["O", 0.6724, 0.0615, 0.872], ["O", 0.4857, 0.4963, 0.6436], ["O", 0.6581, 0.5225, 0.9111], ["Mg", 0.5084, 0.1739, 0.6689], ["O", 0.8206, 0.3697, 0.8092], ["O", 0.1339, 0.4898, 0.9165], ["Mg", 0.8497, 0.9977, 0.9439], ["Mg", 0.5127, 0.6723, 0.6702], ["Mg", 0.3447, 0.365, 0.764], ["O", 0.6828, 0.3284, 0.6434], ["O", 0.9855, 0.9993, 0.6423], ["O", 0.9369, 0.9861, 0.7586], ["Ta", 0.7088, 0.7451, 0.8288], ["O", 0.1556, 0.3329, 0.9629], ["O", 0.8438, 0.1725, 0.9648], ["Mg", 0.826, 0.8397, 0.6663], ["Ta", 0.3422, 0.3325, 0.6732], ["Mg", 0.2133, 0.2894, 0.8679], ["O", 0.2949, 0.8819, 0.753], ["O", 0.6513, 0.3354, 0.9628], ["O", 0.0149, 0.0181, 0.9644], ["Mg", 0.1659, 0.1671, 0.9354], ["Ta", 0.3384, 0.0523, 0.7358], ["Mg", 0.1618, 0.6613, 0.9415], ["O", 0.5001, 0.6664, 0.919], ["O", 0.979, 0.1647, 0.9177], ["O", 0.3427, 0.4547, 0.8012], ["O", 0.8141, 0.6792, 0.964], ["O", 0.4892, 0.1543, 0.9139], ["O", 0.5166, 0.2529, 0.8024], ["O", 0.8728, 0.5071, 0.6953], ["O", 0.2987, 0.5229, 0.8597], ["Ta", 0.6548, 0.2317, 0.7843], ["Ta", 0.6553, 0.2093, 0.8906], ["O", 0.3714, 0.7269, 0.7857], ["O", 0.3161, 0.1646, 0.7662], ["Mg", 0.7557, 0.5405, 0.8714], ["O", 0.7987, 0.8454, 0.9135], ["O", 0.165, 0.197, 0.6883], ["O", 0.6822, 0.7279, 0.6987], ["O", 0.8535, 0.6872, 0.6439], ["Ta", 0.9039, 0.5505, 0.7381], ["Ta", 0.9787, 0.3254, 0.9359], ["O", 0.1718, 0.3385, 0.6407], ["Mg", 0.6772, 0.9822, 0.705], ["Ta", 0.0422, 0.0946, 0.7276], ["Ta", 0.6678, 0.7159, 0.7409], ["Mg", 0.0019, 0.1681, 0.6638], ["O", 0.5417, 0.1171, 0.7497], ["O", 0.7287, 0.7436, 0.7865], ["O", 0.1417, 0.9904, 0.7226], ["O", 0.4898, 0.8318, 0.6886], ["Ta", 0.3402, 0.8429, 0.671], ["Ta", 0.8348, 0.33, 0.6719], ["O", 0.1395, 0.5817, 0.8172], ["O", 0.3532, 0.1938, 0.6426], ["O", 0.1778, 0.6774, 0.686], ["O", 0.8443, 0.6593, 0.83], ["Mg", 0.3257, 0.4949, 0.9392], ["O", 0.8507, 0.6966, 0.7385], ["O", 0.0835, 0.5551, 0.7411], ["O", 0.5049, 0.5437, 0.7461], ["O", 0.3246, 0.4951, 0.6893], ["O", 0.1748, 0.8356, 0.9637], ["O", 0.3204, 0.8294, 0.9173], ["O", 0.6633, 0.8386, 0.9637], ["O", 0.5309, 0.7629, 0.8309], ["Mg", 0.0062, 0.666, 0.6641], ["O", 0.1757, 0.8302, 0.6417], ["O", 0.1871, 0.0154, 0.9139], ["O", 0.8284, 0.3183, 0.9119], ["O", 0.482, 0.0015, 0.6417], ["O", 0.997, 0.4983, 0.6411], ["Mg", 0.4798, 0.8177, 0.9411], ["O", 0.4996, 0.5037, 0.9632], ["Ta", 0.683, 0.6802, 0.9341], ["Mg", 0.507, 0.3413, 0.9369], ["Mg", 0.0927, 0.4698, 0.8717], ["O", 0.6274, 0.87, 0.7425], ["O", 0.0264, 0.2714, 0.8629], ["Mg", 0.5041, 0.9109, 0.7669], ["O", 0.8482, 0.1918, 0.6418], ["O", 0.6643, 0.8266, 0.6426], ["O", 0.8858, 0.0351, 0.6988], ["O", 0.6139, 0.5953, 0.857], ["O", 0.0012, 0.4879, 0.9643], ["O", 0.1516, 0.2892, 0.7426], ["O", 0.9566, 0.5432, 0.863], ["Mg", 0.88, 0.082, 0.8721], ["Mg", 0.1621, 0.4493, 0.7197], ["O", 0.762, 0.3806, 0.7529], ["Ta", 0.945, 0.5567, 0.8214], ["Mg", 0.4597, 0.5371, 0.885], ["O", 0.4845, 0.9859, 0.9631], ["O", 0.1313, 0.9305, 0.8021]]}, "structure_after_r2scan": {"lattice_angstrom": [[9.228, 5.328, 0.0], [-9.228, 5.328, 0.0], [0.0, 0.0, 45.234]], "sites_fractional": [["Si", 0.0006, 0.4996, 0.6043], ["Si", 0.169, 0.8354, 0.6056], ["Si", 0.9995, 0.9993, 0.6063], ["Si", 0.1694, 0.3341, 0.6044], ["Si", 0.3364, 0.6695, 0.6045], ["Si", 0.3361, 0.17, 0.6059], ["Si", 0.5011, 0.5007, 0.6067], ["Si", 0.6672, 0.8335, 0.6068], ["Si", 0.4989, 0.0004, 0.6054], ["Si", 0.6707, 0.3343, 0.6064], ["Si", 0.8373, 0.6705, 0.6075], ["Si", 0.8354, 0.1682, 0.6051], ["C", 0.1678, 0.6674, 0.5916], ["C", 0.334, 0.0026, 0.5919], ["C", 0.168, 0.1664, 0.5921], ["C", 0.336, 0.502, 0.5917], ["C", 0.5022, 0.8357, 0.5919], ["C", 0.5041, 0.3357, 0.5927], ["C", 0.6684, 0.6667, 0.593], ["C", 0.8333, 0.0007, 0.5921], ["C", 0.6674, 0.167, 0.5923], ["C", 0.8343, 0.5018, 0.5926], ["C", 0.0021, 0.8346, 0.5922], ["C", 0.002, 0.3342, 0.5912], ["Si", 0.1667, 0.6667, 0.55], ["Si", 0.333, 0.0005, 0.5502], ["Si", 0.1667, 0.166, 0.5503], ["Si", 0.334, 0.5005, 0.5501], ["Si", 0.5007, 0.8339, 0.5502], ["Si", 0.5011, 0.334, 0.5506], ["Si", 0.667, 0.6664, 0.5509], ["Si", 0.833, 0.9999, 0.5504], ["Si", 0.6665, 0.1664, 0.5503], ["Si", 0.833, 0.5005, 0.5505], ["Si", 0.0002, 0.8335, 0.5505], ["Si", 0.0003, 0.3333, 0.5498], ["C", 0.1667, 0.5, 0.5364], ["C", 0.3333, 0.8333, 0.5364], ["C", 0.1667, 1.0, 0.5364], ["C", 0.3333, 0.3333, 0.5364], ["C", 0.5, 0.6667, 0.5364], ["C", 0.5, 0.1667, 0.5364], ["C", 0.6667, 0.5, 0.5364], ["C", 0.8333, 0.8333, 0.5364], ["C", 0.6667, 1.0, 0.5364], ["C", 0.8333, 0.3333, 0.5364], ["C", 0.0, 0.6667, 0.5364], ["C", 0.0, 0.1667, 0.5364], ["Si", 0.1667, 0.5, 0.4945], ["Si", 0.3333, 0.8333, 0.4945], ["Si", 0.1667, 1.0, 0.4945], ["Si", 0.3333, 0.3333, 0.4945], ["Si", 0.5, 0.6667, 0.4945], ["Si", 0.5, 0.1667, 0.4945], ["Si", 0.6667, 0.5, 0.4945], ["Si", 0.8333, 0.8333, 0.4945], ["Si", 0.6667, 1.0, 0.4945], ["Si", 0.8333, 0.3333, 0.4945], ["Si", 0.0, 0.6667, 0.4945], ["Si", 0.0, 0.1667, 0.4945], ["C", 0.1667, 0.6667, 0.4806], ["C", 0.3333, 0.0, 0.4806], ["C", 0.1667, 0.1667, 0.4806], ["C", 0.3333, 0.5, 0.4806], ["C", 0.5, 0.8333, 0.4806], ["C", 0.5, 0.3333, 0.4806], ["C", 0.6667, 0.6667, 0.4806], ["C", 0.8333, 0.0, 0.4806], ["C", 0.6667, 0.1667, 0.4806], ["C", 0.8333, 0.5, 0.4806], ["C", 0.0, 0.8333, 0.4806], ["C", 0.0, 0.3333, 0.4806], ["Si", 0.1667, 0.6667, 0.4388], ["Si", 0.3333, 0.0, 0.4388], ["Si", 0.1667, 0.1667, 0.4388], ["Si", 0.3333, 0.5, 0.4388], ["Si", 0.5, 0.8333, 0.4388], ["Si", 0.5, 0.3333, 0.4388], ["Si", 0.6667, 0.6667, 0.4388], ["Si", 0.8333, 0.0, 0.4388], ["Si", 0.6667, 0.1667, 0.4388], ["Si", 0.8333, 0.5, 0.4388], ["Si", 0.0, 0.8333, 0.4388], ["Si", 0.0, 0.3333, 0.4388], ["C", 1.0, 0.5, 0.425], ["C", 0.1667, 0.8333, 0.425], ["C", 0.0, 0.0, 0.425], ["C", 0.1667, 0.3333, 0.425], ["C", 0.3333, 0.6667, 0.425], ["C", 0.3333, 0.1667, 0.425], ["C", 0.5, 0.5, 0.425], ["C", 0.6667, 0.8333, 0.425], ["C", 0.5, 1.0, 0.425], ["C", 0.6667, 0.3333, 0.425], ["C", 0.8333, 0.6667, 0.425], ["C", 0.8333, 0.1667, 0.425], ["Si", 1.0, 0.5, 0.3832], ["Si", 0.1667, 0.8333, 0.3832], ["Si", 0.0, 0.0, 0.3832], ["Si", 0.1667, 0.3333, 0.3832], ["Si", 0.3333, 0.6667, 0.3832], ["Si", 0.3333, 0.1667, 0.3832], ["Si", 0.5, 0.5, 0.3832], ["Si", 0.6667, 0.8333, 0.3832], ["Si", 0.5, 1.0, 0.3832], ["Si", 0.6667, 0.3333, 0.3832], ["Si", 0.8333, 0.6667, 0.3832], ["Si", 0.8333, 0.1667, 0.3832], ["C", 0.1667, 0.6667, 0.3692], ["C", 0.3333, 0.0, 0.3692], ["C", 0.1667, 0.1667, 0.3692], ["C", 0.3333, 0.5, 0.3692], ["C", 0.5, 0.8333, 0.3692], ["C", 0.5, 0.3333, 0.3692], ["C", 0.6667, 0.6667, 0.3692], ["C", 0.8333, 0.0, 0.3692], ["C", 0.6667, 0.1667, 0.3692], ["C", 0.8333, 0.5, 0.3692], ["C", 0.0, 0.8333, 0.3692], ["C", 0.0, 0.3333, 0.3692], ["H", 0.1667, 0.6667, 0.3456], ["H", 0.3333, 0.0, 0.3456], ["H", 0.1667, 0.1667, 0.3456], ["H", 0.3333, 0.5, 0.3456], ["H", 0.5, 0.8333, 0.3456], ["H", 0.5, 0.3333, 0.3456], ["H", 0.6667, 0.6667, 0.3456], ["H", 0.8333, 0.0, 0.3456], ["H", 0.6667, 0.1667, 0.3456], ["H", 0.8333, 0.5, 0.3456], ["H", 0.0, 0.8333, 0.3456], ["H", 0.0, 0.3333, 0.3456], ["Si", 0.9957, 0.4958, 0.0006], ["Si", 0.1652, 0.832, 0.0003], ["Si", 0.0028, 0.0004, 0.0003], ["Si", 0.1631, 0.3301, 0.0004], ["Si", 0.3294, 0.6622, 0.0006], ["Si", 0.3334, 0.1654, 0.9998], ["Si", 0.4994, 0.4981, 1.0], ["Si", 0.6637, 0.8314, 0.0009], ["Si", 0.4972, 0.9976, 0.9993], ["Si", 0.663, 0.332, 0.9977], ["Si", 0.8298, 0.6667, 0.9998], ["Si", 0.8307, 0.165, 0.0015], ["C", 0.1636, 0.6641, 0.0137], ["C", 0.3319, 0.9988, 0.0137], ["C", 0.1679, 0.167, 0.014], ["C", 0.3312, 0.4969, 0.0136], ["C", 0.4969, 0.8309, 0.0137], ["C", 0.4981, 0.332, 0.0137], ["C", 0.6637, 0.6653, 0.0142], ["C", 0.8322, 0.9978, 0.0139], ["C", 0.6638, 0.165, 0.0132], ["C", 0.8309, 0.4993, 0.0129], ["C", 0.9988, 0.8316, 0.0136], ["C", 0.9981, 0.3313, 0.0145], ["Si", 0.1659, 0.6662, 0.0556], ["Si", 0.3333, 0.0001, 0.0555], ["Si", 0.1674, 0.167, 0.0557], ["Si", 0.333, 0.4991, 0.0556], ["Si", 0.4995, 0.833, 0.0556], ["Si", 0.4996, 0.333, 0.0553], ["Si", 0.666, 0.6662, 0.0557], ["Si", 0.833, 0.9993, 0.0557], ["Si", 0.6657, 0.1664, 0.0552], ["Si", 0.8326, 0.4998, 0.0551], ["Si", 0.9997, 0.8328, 0.0555], ["Si", 0.9998, 0.333, 0.056], ["C", 0.1667, 0.5, 0.0695], ["C", 0.3333, 0.8333, 0.0695], ["C", 0.1667, 1.0, 0.0695], ["C", 0.3333, 0.3333, 0.0695], ["C", 0.5, 0.6667, 0.0695], ["C", 0.5, 0.1667, 0.0695], ["C", 0.6667, 0.5, 0.0695], ["C", 0.8333, 0.8333, 0.0695], ["C", 0.6667, 1.0, 0.0695], ["C", 0.8333, 0.3333, 0.0695], ["C", 0.0, 0.6667, 0.0695], ["C", 0.0, 0.1667, 0.0695], ["Si", 0.1667, 0.5, 0.1113], ["Si", 0.3333, 0.8333, 0.1113], ["Si", 0.1667, 1.0, 0.1113], ["Si", 0.3333, 0.3333, 0.1113], ["Si", 0.5, 0.6667, 0.1113], ["Si", 0.5, 0.1667, 0.1113], ["Si", 0.6667, 0.5, 0.1113], ["Si", 0.8333, 0.8333, 0.1113], ["Si", 0.6667, 1.0, 0.1113], ["Si", 0.8333, 0.3333, 0.1113], ["Si", 0.0, 0.6667, 0.1113], ["Si", 0.0, 0.1667, 0.1113], ["C", 0.1667, 0.6667, 0.1253], ["C", 0.3333, 0.0, 0.1253], ["C", 0.1667, 0.1667, 0.1253], ["C", 0.3333, 0.5, 0.1253], ["C", 0.5, 0.8333, 0.1253], ["C", 0.5, 0.3333, 0.1253], ["C", 0.6667, 0.6667, 0.1253], ["C", 0.8333, 0.0, 0.1253], ["C", 0.6667, 0.1667, 0.1253], ["C", 0.8333, 0.5, 0.1253], ["C", 0.0, 0.8333, 0.1253], ["C", 0.0, 0.3333, 0.1253], ["Si", 0.1667, 0.6667, 0.167], ["Si", 0.3333, 0.0, 0.167], ["Si", 0.1667, 0.1667, 0.167], ["Si", 0.3333, 0.5, 0.167], ["Si", 0.5, 0.8333, 0.167], ["Si", 0.5, 0.3333, 0.167], ["Si", 0.6667, 0.6667, 0.167], ["Si", 0.8333, 0.0, 0.167], ["Si", 0.6667, 0.1667, 0.167], ["Si", 0.8333, 0.5, 0.167], ["Si", 0.0, 0.8333, 0.167], ["Si", 0.0, 0.3333, 0.167], ["C", 1.0, 0.5, 0.1808], ["C", 0.1667, 0.8333, 0.1808], ["C", 0.0, 0.0, 0.1808], ["C", 0.1667, 0.3333, 0.1808], ["C", 0.3333, 0.6667, 0.1808], ["C", 0.3333, 0.1667, 0.1808], ["C", 0.5, 0.5, 0.1808], ["C", 0.6667, 0.8333, 0.1808], ["C", 0.5, 1.0, 0.1808], ["C", 0.6667, 0.3333, 0.1808], ["C", 0.8333, 0.6667, 0.1808], ["C", 0.8333, 0.1667, 0.1808], ["Si", 1.0, 0.5, 0.2226], ["Si", 0.1667, 0.8333, 0.2226], ["Si", 0.0, 0.0, 0.2226], ["Si", 0.1667, 0.3333, 0.2226], ["Si", 0.3333, 0.6667, 0.2226], ["Si", 0.3333, 0.1667, 0.2226], ["Si", 0.5, 0.5, 0.2226], ["Si", 0.6667, 0.8333, 0.2226], ["Si", 0.5, 1.0, 0.2226], ["Si", 0.6667, 0.3333, 0.2226], ["Si", 0.8333, 0.6667, 0.2226], ["Si", 0.8333, 0.1667, 0.2226], ["C", 0.1667, 0.6667, 0.2366], ["C", 0.3333, 0.0, 0.2366], ["C", 0.1667, 0.1667, 0.2366], ["C", 0.3333, 0.5, 0.2366], ["C", 0.5, 0.8333, 0.2366], ["C", 0.5, 0.3333, 0.2366], ["C", 0.6667, 0.6667, 0.2366], ["C", 0.8333, 0.0, 0.2366], ["C", 0.6667, 0.1667, 0.2366], ["C", 0.8333, 0.5, 0.2366], ["C", 0.0, 0.8333, 0.2366], ["C", 0.0, 0.3333, 0.2366], ["H", 0.1667, 0.6667, 0.2602], ["H", 0.3333, 0.0, 0.2602], ["H", 0.1667, 0.1667, 0.2602], ["H", 0.3333, 0.5, 0.2602], ["H", 0.5, 0.8333, 0.2602], ["H", 0.5, 0.3333, 0.2602], ["H", 0.6667, 0.6667, 0.2602], ["H", 0.8333, 0.0, 0.2602], ["H", 0.6667, 0.1667, 0.2602], ["H", 0.8333, 0.5, 0.2602], ["H", 0.0, 0.8333, 0.2602], ["H", 0.0, 0.3333, 0.2602], ["O", 0.3314, 0.3438, 0.9101], ["O", 0.6914, 0.1696, 0.6916], ["O", 0.3862, 0.9619, 0.8298], ["Ta", 0.3081, 0.0673, 0.8134], ["Mg", 0.1755, 0.504, 0.6621], ["Ta", 0.3155, 0.9826, 0.9341], ["O", 0.9799, 0.633, 0.7805], ["O", 0.6445, 0.0403, 0.7978], ["Mg", 0.1837, 0.6767, 0.7739], ["O", 0.3389, 0.6748, 0.6412], ["O", 0.6531, 0.3139, 0.8633], ["O", 0.2775, 0.1636, 0.8427], ["Mg", 0.5581, 0.9453, 0.8359], ["Mg", 0.9544, 0.8163, 0.7779], ["O", 0.3721, 0.0004, 0.6945], ["O", 0.3228, 0.6528, 0.9641], ["O", 0.009, 0.3413, 0.6876], ["Ta", 0.3389, 0.5825, 0.8178], ["O", 0.4597, 0.2917, 0.6965], ["O", 0.3321, 0.1586, 0.9627], ["O", 0.8237, 0.9009, 0.8452], ["O", 0.6702, 0.0447, 0.873], ["O", 0.4856, 0.493, 0.6433], ["O", 0.6627, 0.5196, 0.911], ["Mg", 0.5089, 0.1694, 0.6686], ["O", 0.8263, 0.3524, 0.8087], ["O", 0.1346, 0.481, 0.9162], ["Mg", 0.8489, 0.9934, 0.9446], ["Mg", 0.5136, 0.6674, 0.6698], ["Mg", 0.3501, 0.3521, 0.7629], ["O", 0.6832, 0.3244, 0.6433], ["O", 0.9867, 0.9967, 0.642], ["O", 0.9295, 0.9652, 0.7563], ["Ta", 0.7102, 0.7267, 0.8284], ["O", 0.1568, 0.329, 0.9632], ["O", 0.8424, 0.1681, 0.965], ["Mg", 0.827, 0.8362, 0.6654], ["Ta", 0.3443, 0.3285, 0.6724], ["Mg", 0.2196, 0.2687, 0.8682], ["O", 0.2911, 0.863, 0.7536], ["O", 0.6518, 0.3318, 0.9629], ["O", 0.0135, 0.0128, 0.9648], ["Mg", 0.1655, 0.1611, 0.9365], ["Ta", 0.3389, 0.0338, 0.7364], ["Mg", 0.1617, 0.6557, 0.941], ["O", 0.5, 0.6607, 0.9186], ["O", 0.9803, 0.1588, 0.9187], ["O", 0.3448, 0.4344, 0.8008], ["O", 0.8141, 0.6768, 0.9639], ["O", 0.4908, 0.1465, 0.9143], ["O", 0.5237, 0.2322, 0.8026], ["O", 0.8719, 0.4972, 0.695], ["O", 0.2988, 0.5063, 0.8589], ["Ta", 0.6611, 0.213, 0.784], ["Ta", 0.6541, 0.1953, 0.8905], ["O", 0.3711, 0.7023, 0.7838], ["O", 0.3227, 0.1517, 0.7665], ["Mg", 0.7539, 0.5235, 0.8706], ["O", 0.7986, 0.8436, 0.9135], ["O", 0.1677, 0.1898, 0.6884], ["O", 0.6852, 0.7199, 0.698], ["O", 0.8535, 0.6828, 0.6436], ["Ta", 0.9046, 0.5355, 0.7378], ["Ta", 0.9785, 0.3196, 0.9361], ["O", 0.1722, 0.3349, 0.6407], ["Mg", 0.6773, 0.9757, 0.7049], ["Ta", 0.0424, 0.082, 0.7267], ["Ta", 0.6726, 0.7071, 0.7401], ["Mg", 0.0048, 0.1646, 0.6637], ["O", 0.5417, 0.0969, 0.7497], ["O", 0.7319, 0.7282, 0.7864], ["O", 0.1441, 0.9792, 0.7228], ["O", 0.4894, 0.8251, 0.6886], ["Ta", 0.3411, 0.8376, 0.6705], ["Ta", 0.8348, 0.3229, 0.6713], ["O", 0.1427, 0.5667, 0.8166], ["O", 0.352, 0.1887, 0.6423], ["O", 0.1777, 0.6751, 0.6861], ["O", 0.8444, 0.64, 0.8308], ["Mg", 0.3261, 0.4896, 0.9393], ["O", 0.8532, 0.6833, 0.7383], ["O", 0.082, 0.5368, 0.7409], ["O", 0.5105, 0.5342, 0.7457], ["O", 0.3246, 0.4891, 0.6893], ["O", 0.1737, 0.8309, 0.9637], ["O", 0.3195, 0.8246, 0.9172], ["O", 0.6617, 0.8339, 0.9637], ["O", 0.531, 0.745, 0.8299], ["Mg", 0.0053, 0.6614, 0.664], ["O", 0.1765, 0.8271, 0.6418], ["O", 0.187, 0.0112, 0.914], ["O", 0.8264, 0.3068, 0.9119], ["O", 0.482, 0.997, 0.6417], ["O", 0.9974, 0.4942, 0.6412], ["Mg", 0.4793, 0.813, 0.9409], ["O", 0.5014, 0.5021, 0.9631], ["Ta", 0.6834, 0.6759, 0.9338], ["Mg", 0.5072, 0.3357, 0.937], ["Mg", 0.0932, 0.4463, 0.8711], ["O", 0.6292, 0.8589, 0.7421], ["O", 0.0318, 0.2472, 0.8633], ["Mg", 0.5037, 0.8922, 0.7672], ["O", 0.8489, 0.1866, 0.6416], ["O", 0.6642, 0.8233, 0.6425], ["O", 0.8865, 0.0277, 0.6981], ["O", 0.6094, 0.5751, 0.8562], ["O", 0.0017, 0.4847, 0.964], ["O", 0.151, 0.2731, 0.7432], ["O", 0.9579, 0.5204, 0.8625], ["Mg", 0.8803, 0.0598, 0.8733], ["Mg", 0.1622, 0.4325, 0.7197], ["O", 0.7634, 0.3632, 0.7522], ["Ta", 0.9478, 0.5397, 0.8212], ["Mg", 0.46, 0.5289, 0.8848], ["O", 0.4824, 0.9812, 0.9632], ["O", 0.1287, 0.922, 0.8016]]}, "definitions": "The barrier for holes is the channel's valence edge less the insulator's, and that for electrons is the insulator's conduction edge less the channel's. By our own rule, the glass's valence edge passes over one filled level for every 20 anions, which in oxides usually puts it 0.2 to 0.7 eV under the highest, and with nitrogen can put it further. Its conduction edge passes over up to as many empty levels that are spread over fewer than ten atoms.", "run_times": ["r²SCAN and HSE06 on the channel's crystal (8 atoms): 8 s on 16 vCPUs (Intel Xeon).", "melt, quench and vibrations of the glass with PET-MAD, 6 runs (117 atoms): 2,294 to 2,632 s each on 4 vCPUs (AMD EPYC).", "r²SCAN relaxation of the glass in the DFT code, 6 runs (117 atoms): 145 to 915 s each on 16 vCPUs (AMD EPYC, Intel Xeon).", "levels of the glass in the DFT code, once with HSE06 and twice with dielectric-dependent PBE0, 6 runs (117 atoms): 263 to 670 s each on 16 vCPUs (AMD EPYC, Intel Xeon).", "melt and quench of the insulator on the channel with PET-MAD, 10 runs (284 atoms): 1,357 to 2,039 s each on 16 vCPUs (AMD EPYC).", "r²SCAN relaxation of the stack in the DFT code, 10 runs (380 atoms): 236 to 655 s each on 16 vCPUs (Intel Xeon)."]}